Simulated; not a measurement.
{"formula": "Sc12Ni5Al", "space_group": "Immm", "property": "optical response and colour of a metal", "method": {"name": "r²SCAN", "program": "dft", "known_error": "In our tests on 21 metals, its reflectance near 633 nm missed the measured one by 4 percentage points in the median, but by 19 to 28 in copper, TiN and AuAl₂, and in an earlier test by 38 in VN."}, "notes": ["The spectrum is that of independent particles, without local fields or spin–orbit coupling. The free electrons' damping isn't calculated, but taken as 0.1 eV. The transitions between bands are smeared by 0.1 eV, and their lifetimes, which would smooth peaks and dips, are left out.", "A reflectance is a flat surface's at normal incidence, and the colour is that of its mirror reflection in daylight. They and ε are means over polarisations. The film is free-standing and has that mean ε, and the sunlight is AM1.5G. The sphere is far smaller than the wavelength, and a value for a range is a mean over photon energy.", "The lowest plasmon is taken as the first energy at which ε₁ rises through zero with an ε₂ under 2, or under 5 if that zero is sharp. The strongest peak of energy loss can lie far higher. Over 8 eV ε₁ often grazes zero, so the plasmon can be many eV wide, and another zero could have counted. Its energy hasn't been tested against measurement."], "structure": {"cell": {"a": 8.687, "b": 8.768, "c": 9.187}, "sites": [["Sc", "8l", 0, 0.1942, 0.2233], ["Sc", "8m", 0.299, 0, 0.325], ["Sc", "8n", 0.2862, 0.1836, 0], ["Ni", "2a", 0, 0, 0], ["Ni", "4g", 0, 0.3547, 0], ["Ni", "4j", 0.5, 0, 0.1275], ["Al", "2c", 0.5, 0.5, 0]], "relaxed_in": "r²SCAN", "starting_structure": "a calculated one from the Alexandria database"}, "values": {"unscreened_plasma_energy_of_free_electrons_eV": 1.82, "least_unscreened_plasma_energy_over_polarisations_eV": 1.47, "polarisation_of_plasmon_and_onset": "along b", "lowest_plasmon_eV": 13.27, "interband_onset_eV": null, "reflectance_percent": {"450 nm": 48, "550 nm": 53, "633 nm": 56, "650 nm": 56}, "permittivity_at_633_nm": {"ε1": -3.3, "ε2": 18}, "interband_ε2": {"0.5 eV": 57, "0.75 eV": 46, "1 eV": 46, "1.25 eV": 32, "1.5 eV": 25, "2 eV": 17, "3 eV": 12, "5 eV": 5.6}, "plasmonic_quality_−ε1/ε2_at_633_nm": 0.19, "colour_CIELAB": {"L*": 78, "a*": 0, "b*": 5, "C*": 5}, "sunlight_absorbed_by_an_opaque_piece_percent": 42, "daylight_through_a_10_nm_film_percent": 28, "width_of_hyperbolic_range_eV": 0.0, "absorption_of_a_small_sphere_in_water_um2_per_um3": {"400 to 700 nm": 19, "700 to 1350 nm": 5.2}, "mean_interband_ε2_from_800_to_2500_nm": 40}, "ground_state": {"method": "r²SCAN", "program": "dft", "energy_above_hull_meV_per_atom": 4, "magnetic_order": "none"}, "notes_on_the_results": {"notes": ["The free electrons' plasma energy is 1.82 eV (1.7 along a, 2.2 along b and 1.5 along c). The plasmon is given for light polarised along b, where the crystal conducts best. That polarisation's ε₁ first rises through zero at 0.68 eV, but with an ε₂ of 41 that is too damped to count as a plasmon. The lowest zero that is sharp, or has little loss, is the plasmon at 13.27 eV.", "For light polarised along b, the ε₂ of the transitions between bands is already over 1 at 0.3 eV, the lowest energy that is looked at, so no onset is given. A clear window, in which it stays under 1 just above the plasmon, is looked for only where the plasmon lies under 5 eV.", "At 633 nm, by axis, ε is −3.6 + 16i along a, 1.1 + 18i along b and −7.5 + 20i along c. Depending on the polarisation, it reflects 55% along a, 51% along b and 62% along c, a contrast of 11 points.", "The absorption of a small sphere of it in water has no strong, clear peak between 0.5 and 5 eV, but rises to 87 μm² per μm³ by 5 eV. The sphere's plasmon needs ε₁ near −3.5 and a small ε₂.", "From 1.63 eV to 2.18 eV, ε₁ is negative for one polarisation and positive for another, and that is the widest of several such stretches. But to count as hyperbolic it has to be larger in size than ε₂ in both, and no such range is 0.05 eV wide. Within that stretch it comes nearest at 1.84 eV, where ε is −4.5 + 18i along a, 1.7 + 17i along b and −8.2 + 23i along c."]}, "run_times": {"this_property": ["r²SCAN single point with independent-particle optics (18 atoms, 192 k-points, 48-point k-mesh for the optics, 300 bands, k·p interpolation between the k-points): 65 s on 16 vCPUs (AMD EPYC)."]}}